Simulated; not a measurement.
{"formula": "ScIn2S4", "space_group": "Imma", "property": "Bader charges", "method": {"name": "r²SCAN, with Bader's analysis of the density", "program": "our DFT code", "known_error": "In our tests on over 100 crystals, our DFT code's and VASP's mean charges of an element differed by 0.01 e in the median, and by about 0.3 e at most, in perchlorates, where our DFT code's match a calculation with all the electrons."}, "notes": ["Sites are numbered by element in the order of the structure's list, and are given only where an element's atoms differ by 0.05 e or more.", "A Bader charge is not an oxidation state: in a salt it's usually smaller, and in an alloy it also counts how the atoms share the space.", "Our own script averages the atoms' charges, and gives any maximum of the density on a bond between two like atoms of a non-metal or metalloid to those atoms.", "Electrons between the atoms, as in an electride, count as an atom's unless the density has a maximum there."], "structure": {"cell": {"a": 7.654, "b": 7.735, "c": 11.039}, "sites": [["Sc", "4c", 0.25, 0.25, 0.25], ["In", "4a", 0, 0, 0], ["In", "4e", 0, 0.25, 0.625], ["S", "8h", 0, 0.0209, 0.2423], ["S", "8i", 0.2356, 0.25, 0.0147]], "relaxed_in": "r²SCAN", "starting_structure": "a calculated one from the Alexandria database"}, "values": {"mean_charges_e": {"Sc": 1.83, "In": 1.29, "S": -1.1}, "charges_of_unlike_sites_e": {"In1": 1.36, "In2": 1.22, "S1": -1.15, "S2": -1.06}, "mean_basin_volumes_Å3": {"Sc": 10.5, "In": 18.9, "S": 28.8}}, "ground_state": {"method": "r²SCAN", "program": "our DFT code", "energy_above_hull_meV_per_atom": 83, "magnetic_order": "none"}, "run_times": {"this_property": ["Our DFT code, r²SCAN single point with Bader charges (14 atoms, 300 k-points): 12 s on 16 vCPUs (AMD EPYC)."]}}